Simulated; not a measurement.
{"formula": "Rb4ThMo4O16", "space_group": "C2/c", "property": "point defect", "of": {"defect": "Rb vacancy", "site": ["Rb", "8f", 0.2253, 0.2523, 0.6494]}, "method": {"name": "HSE06 supercell at one k-point, with the atoms held where r²SCAN left them after a search in PBEsol, and corrected for its size", "program": "VASP 6.6.1, with our DFT code for the band gap and the permittivities, and pydefect 0.10.1 for the correction", "known_error": "This sort of defect wasn't checked systematically, but donors' levels deeper than 0.1 eV were 0.3 eV from measured ones on average, and anion vacancies' 0.5 eV; it binds localised holes less deeply than our study in r²SCAN, by up to 2 eV in the widest gaps."}, "notes": ["Charges from +1 to −1 were calculated, in a supercell of 100 atoms whose images lie 12.8 Å apart. There, at one mean-value k-point, away from Γ, VASP relaxed nine defect structures with PBEsol, and then, with r²SCAN, the best at each charge that the defect held. A relaxation stops, often at its first step in the second functional, once it is predicted to gain under 4 meV more in the first or 8 meV in the second, and that gain is counted. One that runs out of steps may have up to 50 meV left. The size correction (after Kumagai and Oba) uses a static permittivity of 7.3 to 10.3 by axis. Of two sites it is on the one that is lowest at a charge of −1, by 0.04 eV in PBEsol. Its other charges were started only there, and on another site its levels may differ.", "VASP then ran HSE06 on three of the defect's structures and on the perfect cell, with the atoms held. Those are the states that were stable in r²SCAN or might become so, and the hybrid hasn't tested any other charge. The valence-band top is the perfect cell's highest level, moved by r²SCAN's step from its k-point to the true top, and the gap of 5.1 eV is HSE06's by our DFT code. These values leave out spin–orbit coupling, which hardly changes the ground state's gap.", "Only the nearest neighbours are listed, so longer bonds may be left out.", "In such a compound of Mo, HSE06's gap may be too wide as well as too narrow, and the levels' depths err with it.", "The remaining notes are on the crystal's structure and ground state.", "In a wide-gap oxide of Ti, V, Nb, Ta, Mo or W, the gap in r²SCAN is typically 0 to 15% below the measured edge of absorption, by our tests."], "caution": "Some of these results are doubtful; see the notes after them.", "values": {"host_band_gap_eV": 5.15, "stable_charges": [1, -1], "transition_levels": [{"charges": "+1/-1", "above_valence_band_eV": 1.05, "below_conduction_band_eV": 4.1}]}, "structure": {"cell": {"a": 26.921, "b": 6.39, "c": 11.408, "beta": 114.05}, "sites": [["Rb", "8f", 0.1106, 0.2483, 0.2058], ["Rb", "8f", 0.2253, 0.2523, 0.6494], ["Th", "4e", 0, 0.7475, 0.25], ["Mo", "8f", 0.0509, 0.2453, 0.474], ["Mo", "8f", 0.1637, 0.2176, 0.9182], ["O", "8f", 0.0027, 0.0535, 0.381], ["O", "8f", 0.0318, 0.362, 0.5919], ["O", "8f", 0.0554, 0.4408, 0.3678], ["O", "8f", 0.0911, 0.1583, 0.8393], ["O", "8f", 0.114, 0.1328, 0.5546], ["O", "8f", 0.1806, 0.4221, 0.8389], ["O", "8f", 0.1834, 0.2852, 0.0804], ["O", "8f", 0.1976, 0.01, 0.4051]], "relaxed_in": "r²SCAN", "starting_structure": "a measured one from the Crystallography Open Database"}, "ground_state": {"method": "r²SCAN", "program": "our DFT code", "energy_above_hull_meV_per_atom": 0, "magnetic_order": "none"}, "notes_on_the_results": {"notes": ["As the Fermi level rises through the gap, the defect's charge goes from +1 to −1. (+1/−1) lies 1.05 eV above the valence-band top and 4.10 eV below the conduction-band bottom. It takes more than one electron at once (negative U), and there the charge 0 lies 0.17 eV higher.", "Counting from the valence-band top, the study from r²SCAN's energies, in the same gap, has (+1/0) unsettled at 0.55 eV; (0/−1) at 1.41 eV. That study's energy at a charge of 0 isn't plain r²SCAN's, whose self-interaction tends to spread a carrier. The trapped hole's energy is taken from its orbital, as calculated in the same structure without that carrier.", "At a charge of −1, its 7 nearest O (at first 2.84 to 3.26 Å away) move about 0.1 Å outwards. At a charge of +1, one O atom nearby moves 2.1 Å towards the site, and then has 1 O at 1.49 Å, while one other O atom moves 2.0 Å towards the site.", "At a charge of +1, HSE06 leaves a force of 1.4 eV/Å, net of any in the perfect cell, on an atom, so that state might gain up to some tenths of an eV by relaxing. With self-interaction taken out, the study in r²SCAN traps a hole 1.41 eV from the valence-band top, at a charge of 0. Methods can differ by half an eV or more on such a carrier, even on one structure."]}, "run_times": {"this_property": ["Our DFT code, r²SCAN single point (50 atoms, 15 k-points): 12 s on 16 vCPUs (AMD EPYC).", "Our DFT code, HSE06 single point with band energies (50 atoms, 9 k-points, bands at 4 k-points): 6.1 min on 32 vCPUs (AMD EPYC).", "Our DFT code, r²SCAN single point with band energies (50 atoms, 36 k-points, bands at 4 k-points): 22 s on 16 vCPUs (AMD EPYC).", "Our DFT code, r²SCAN DFPT Γ-point phonons, permittivity and Born charges with their ground state (50 atoms, 15 k-points, further k-points of its own for the field's response): 4.4 min on 16 vCPUs (AMD EPYC).", "pydefect, finite-size charge corrections, 18 runs: 2 to 4 s each on 4 vCPUs, summing to 46 s.", "Its runs, timed or not, include those on the perfect crystal, and the semilocal search for the defect's structures."]}}